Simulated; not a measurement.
{"formula": "C9H6O4", "space_group": "P2_1/c", "property": "refractive index and optical absorption", "method": {"name": "r²SCAN+rVV10 by independent particles, moved to HSE06's gap, without excitons, local fields, phonons or spin–orbit coupling", "program": "dft", "known_error": "In our tests on three crystals of molecules or rare-gas atoms the refractive index was 6 to 9% too high, partly because their relaxed cells are denser than the measured ones."}, "notes": ["Local fields, which are strong in a molecule or a molecular ion, would lower the index most along its bonds, and can halve the birefringence, though they hardly changed a carbonate's.", "The onsets rest on HSE06's gap, which is too narrow in such crystals, and leave out excitons, which lower a real edge and so take back much of that error, or reverse it. In our two tests, that gap lay 0.3 and 0.4 eV above the measured edge of absorption.", "The remaining notes are on the crystal's structure and ground state.", "In a crystal of molecules, the gap in r²SCAN+rVV10 was typically 35 to 45% narrower than by G₀W₀ in our tests."], "structure": {"cell": {"a": 6.722, "b": 12.223, "c": 9.068, "beta": 111.35}, "sites": [["C", "4e", -0.0149, 0.1469, 0.1045], ["C", "4e", 0.1112, 0.0313, 0.3093], ["C", "4e", 0.1587, 0.5586, 0.9057], ["C", "4e", 0.1874, 0.1361, 0.363], ["C", "4e", 0.2852, 0.5361, 0.0635], ["C", "4e", 0.313, 0.1586, 0.5181], ["C", "4e", 0.3597, 0.612, 0.1957], ["C", "4e", 0.3586, 0.0678, 0.6183], ["C", "4e", 0.4838, 0.0598, 0.7917], ["H", "4e", 0.0454, 0.1539, 0.0083], ["H", "4e", 0.1025, 0.6397, 0.8629], ["H", "4e", 0.1779, 0.6779, 0.4293], ["H", "4e", 0.3754, 0.2392, 0.5592], ["H", "4e", 0.3505, 0.5855, 0.6755], ["H", "4e", 0.412, 0.1046, 0.8641], ["O", "4e", -0.0081, 0.0347, 0.1517], ["O", "4e", 0.1222, 0.2073, 0.2399], ["O", "4e", 0.3278, 0.7094, 0.2012], ["O", "4e", 0.4809, 0.5555, 0.328]], "relaxed_in": "r²SCAN+rVV10", "starting_structure": "a measured one from the Crystallography Open Database"}, "values": {"refractive_index_at_long_wavelengths": 1.81, "electronic_permittivity": 3.28, "refractive_index_at_589_nm": 1.87, "refractive_index_at_589_nm_by_polarisation": {"at 10° from a": 1.54, "at 32° from c": 2.02, "along b": 2.02}, "birefringence_at_long_wavelengths": 0.414, "birefringence_at_589_nm": 0.479, "abbe_number": 16, "onset_of_direct_absorption_at_1_per_μm_eV": 3.84, "onset_above_band_gap_eV": 0.11, "onset_of_direct_absorption_at_10_per_μm_eV": 4.12, "direct_absorption_at_589_nm_per_μm": 0, "efficiency_of_an_ideal_solar_cell_0.5_μm_thick_by_direct_absorption_percent": 0.2}, "ground_state": {"method": "r²SCAN+rVV10", "program": "dft", "energy_above_hull_meV_per_atom": 270, "magnetic_order": "none"}, "notes_on_the_results": {"notes": ["Every transition is moved up by 0.80 eV, which makes the least direct gap 3.73 eV, as in HSE06. That is also its band gap.", "The transition across r²SCAN+rVV10's least direct gap, at Γ, is forbidden or nearly so: its Kane energy 2|p|²/m is under 0.01 eV. The first transition at that point whose mean Kane energy is 1 eV or more lies 0.41 eV higher.", "Some polarisation reaches 1 per μm at 3.80 eV, and at 4.15 eV all of them do, a spread of 0.35 eV. The first polarisation lies at 21° from a and the last nearly perpendicular to the bc plane, 39° apart.", "Up to 11 eV, the mean ε₂, smoothed by 0.1 eV, has 6 peaks, of which the lowest in energy and the most prominent are 6.8 at 4.3 eV, 4.8 at 5.3 eV, 3.6 at 6.1 eV and 1.3 at 9.1 eV.", "The remaining notes are on the crystal's structure and ground state.", "Its volume ends 8% smaller than in the measured structure from which it began. The calculation leaves out thermal and zero-point expansion."]}, "run_times": {"this_property": ["HSE06 single point with band energies (76 atoms, 18 k-points, bands at 7 k-points): 33 s on 32 vCPUs (Intel Xeon).", "r²SCAN+rVV10 single point with independent-particle optics (76 atoms, 36 k-points, 18-point k-mesh for the optics, 306 bands, k·p interpolation between the k-points): 58 s on 16 vCPUs (Intel Xeon).", "r²SCAN+rVV10 single point with independent-particle optics (76 atoms, 36 k-points, 1 k-point for the optics, 104 empty bands): 37 s on 16 vCPUs (Intel Xeon).", "Together these used 43 vCPU-minutes."]}}